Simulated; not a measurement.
{"property": "binding energies and charge levels of a defect pair", "host": "α-Al₂O₃", "formula": "Al2O3", "space_group": "R-3c", "defect": "C on a site of Al next to Y on a site of Al", "symbol": "C_Al–Y_Al", "method": "The defects' values and the gaps are calculated by DFT, and not measured. The main ones are the hybrid HSE06's, with PBE0's and r²SCAN's beside them where those were obtained. The program is the DFT code, a plane-wave PAW code, at 420 eV, with one mean-value k-point in each supercell. In every functional the cell is held at r²SCAN's lattice, and the host's sites and the distances between them are r²SCAN's. At each charge r²SCAN relaxed many starts in the small cell (sites, bonds made or broken, spins and random moves), and the best of those in the main cell. HSE06 then relaxed the best few at the charges that might be stable, with further starts where a carrier might settle on one atom. PBE0, whose gap is wider, relaxed HSE06's lowest states again. Charged cells have Kumagai and Oba's correction (Phys. Rev. B 89, 195205), by our own code, with the static permittivity. Band edges are the perfect crystal's in the same functional, a hybrid's from a coarse mesh plus r²SCAN's change to a fine one, and they aren't shifted to the measured gap. As a check of the size, r²SCAN's lowest structures were relaxed again in the large cell. There is no spin–orbit coupling, dispersion term or vibrational energy. Each run's spin is collinear and fixed. Open shells with no net spin were tried only on dangling bonds in a covalent crystal, or where some moments had turned over by themselves. Holes on separate anions were mostly tried only with parallel spins, so their net spin is undecided.", "known_error": "Against 60 measured levels of pairs, most of them in Si and none a deep one in an oxide, this method's HSE06 missed by 0.09 eV on average and by at most 0.42, so close levels or spins may be in the wrong order, and 14 of the 60 came out metastable or at or beyond a band's edge. Against 18 measured binding energies HSE06 missed by 0.21 eV on average and by at most 0.74, nearly always binding too strongly. Other functionals' values weren't checked against measurements. Levels in wide-gap oxides and nitrides are probably less sure, since they move with the share of exact exchange. The large cell moved about 95% of r²SCAN's levels and bindings by 0.09 eV or less, though it tends to move a layered host's further. Searching 61 defects again, with three times the random moves, found a lower state in HSE06 for 5 of them, by 0.2 to 0.5 eV, and at 7 of 183 stable charges.", "definitions": "The two parts are nearest neighbours of their kinds of site, except where an atom has left its site and joins them, and an interstitial lies beside its partner or on an atom beside it. A binding energy is the separate parts' energy less the pair's, so it's positive where they attract. At a fixed charge the parts share it in the cheapest way that their counted states allow, which may leave a hole (h⁺) or an electron (e⁻) to the crystal. At a given Fermi level each has its own stable charge, and electrons come and go at that level. A neutral defect is the lowest of its neutral state and its charged ones with their carriers given to the crystal, at the band's edge or self-trapped. Each charge has the lowest sites, shape and spin that were found for it, so a level may join states on unlike sites. Levels are thermodynamic. Stable charges, structures and unlabelled values are HSE06's. A level at or just beyond an edge is of a localised state, and may lie inside the real gap, above all where HSE06's is too narrow. Another functional's values are for the same charges, from its own valence band, and may lie outside its own gap. They're left out where no such state was obtained in it, or its lowest isn't counted. A state isn't counted if a carrier has over 30% of its weight spread on the far half of the atoms, so shallow, hydrogen-like levels are missing, and such a donor or acceptor shows as charged across the gap. Nor is one in which the host breaks down at an extreme charge, by joining its anions with more holes than the parts bring or by further atoms leaving their sites, though most that have a milder charge's shape do count, as do most pairs with v_O at +2. Such states weren't searched in full. A state's energy is its cell's less the perfect cell's, with its electrons exchanged at the valence band's top and no reservoir for its atoms. Its nearest atoms are in Å from its middle. An atom's moment is the spin in its share of the cell, which can be a neighbour's dangling bond's. A small v is a vacancy.", "notes_with_values_in_HSE06_unless_they_name_another_method": ["Some of these results are doubtful; see the notes after them."], "band_gap_eV": {"HSE06": 8.11, "PBE0": 8.86, "r2SCAN": 7.14}, "binding_energies": {"at_fixed_charge": [{"reaction": "C_Al(+2) + Y_Al(+1) → C_Al–Y_Al(+3)", "doubt": "Undecided, since in HSE06 it would move by +0.4 eV with the rearranged states that aren't counted.", "binding_eV": {"HSE06": 0.48, "PBE0": 0.48, "r2SCAN": 0.31, "r2SCAN_in_the_large_cell": 0.29}}, {"reaction": "C_Al(+2) + Y_Al(0) → C_Al–Y_Al(+2)", "binding_eV": {"HSE06": 0.71, "PBE0": 0.7, "r2SCAN": 0.73, "r2SCAN_in_the_large_cell": 0.7}}, {"reaction": "C_Al(+1) + Y_Al(0) → C_Al–Y_Al(+1)", "binding_eV": {"HSE06": 0.51, "PBE0": 0.51, "r2SCAN": 0.51, "r2SCAN_in_the_large_cell": 0.51}}, {"reaction": "C_Al(0) + Y_Al(0) → C_Al–Y_Al(0)", "binding_eV": {"HSE06": 0.58, "PBE0": 0.58, "r2SCAN": 0.53, "r2SCAN_in_the_large_cell": 0.55}}, {"reaction": "C_Al(-1) + Y_Al(0) → C_Al–Y_Al(-1)", "binding_eV": {"HSE06": 0.72, "PBE0": 0.72, "r2SCAN": 0.71, "r2SCAN_in_the_large_cell": 0.72}}, {"reaction": "C_Al(-3) + Y_Al(0) → C_Al–Y_Al(-3)", "binding_eV": {"HSE06": 0.7, "PBE0": 0.7, "r2SCAN": 0.48, "r2SCAN_in_the_large_cell": 0.52}}, {"reaction": "C_Al(-3) + Y_Al(0) + e⁻ → C_Al–Y_Al(-4)", "binding_eV": {"HSE06": 2.58}}, {"reaction": "C_Al(-3) + Y_Al(0) + 2 e⁻ → C_Al–Y_Al(-5)", "binding_eV": {"HSE06": 3.92}}], "by_fermi_level_in_HSE06": [{"fermi_level": "the valence band's top", "reaction": "C_Al(+3) + Y_Al(+1) + e⁻ → C_Al–Y_Al(+3)", "doubt": "Undecided, since in HSE06 it would move by +0.7 eV with the rearranged states that aren't counted.", "binding_eV": {"HSE06": 0.22}}, {"fermi_level": "mid-gap", "reaction": "C_Al(+1) + Y_Al(0) → C_Al–Y_Al(+1)", "binding_eV": {"HSE06": 0.51}}, {"fermi_level": "the conduction band's bottom", "reaction": "C_Al(-3) + Y_Al(0) + 2 e⁻ → C_Al–Y_Al(-5)", "binding_eV": {"HSE06": 3.92}}], "between_neutral_defects_in_HSE06": {"binding_eV": {"HSE06": 0.58}, "with_their_carriers_in_the_crystal": []}}, "stable_charges_in_HSE06": [3, 2, 1, 0, -1, -3, -4, -5], "charge_transition_levels": [{"transition": "(+3/+2)", "above_valence_band_eV": {"HSE06": 0.18, "PBE0": 0.57, "r2SCAN": -0.49, "r2SCAN_in_the_large_cell": -0.48}, "below_conduction_band_in_HSE06_eV": 7.92}, {"transition": "(+2/+1)", "above_valence_band_eV": {"HSE06": 0.79, "PBE0": 1.17, "r2SCAN": 0.22, "r2SCAN_in_the_large_cell": 0.22}, "below_conduction_band_in_HSE06_eV": 7.31}, {"transition": "(+1/0)", "above_valence_band_eV": {"HSE06": 4.68, "PBE0": 5.07, "r2SCAN": 3.77, "r2SCAN_in_the_large_cell": 3.72}, "below_conduction_band_in_HSE06_eV": 3.42}, {"transition": "(0/-1)", "above_valence_band_eV": {"HSE06": 4.89, "PBE0": 5.28, "r2SCAN": 4.12, "r2SCAN_in_the_large_cell": 4.13}, "below_conduction_band_in_HSE06_eV": 3.22}, {"transition": "(-1/-3)", "above_valence_band_eV": {"HSE06": 6.1, "PBE0": 6.48, "r2SCAN": 5.32, "r2SCAN_in_the_large_cell": 5.3}, "below_conduction_band_in_HSE06_eV": 2.01}, {"transition": "(-3/-4)", "above_valence_band_eV": {"HSE06": 6.22, "PBE0": 6.61, "r2SCAN": 5.26, "r2SCAN_in_the_large_cell": 5.29}, "below_conduction_band_in_HSE06_eV": 1.88}, {"transition": "(-4/-5)", "above_valence_band_eV": {"HSE06": 6.76, "PBE0": 7.14, "r2SCAN": 6.06, "r2SCAN_in_the_large_cell": 5.8}, "below_conduction_band_in_HSE06_eV": 1.34}], "levels_of_metastable_charges_between": [{"transition": "(-1/-2)", "above_valence_band_eV": {"HSE06": 6.18, "r2SCAN": 5.17}, "below_conduction_band_in_HSE06_eV": 1.93}, {"transition": "(-2/-3)", "above_valence_band_eV": {"HSE06": 6.02, "r2SCAN": 5.48}, "below_conduction_band_in_HSE06_eV": 2.09}], "parts_alone": {"C_Al": {"stable_charges_in_HSE06": [3, 2, 1, 0, -1, -3], "charge_transition_levels": [{"transition": "(+3/+2)", "above_valence_band_eV": {"HSE06": 0.26, "PBE0": 0.63, "r2SCAN": -0.33, "r2SCAN_in_the_large_cell": -0.34}, "below_conduction_band_in_HSE06_eV": 7.85}, {"transition": "(+2/+1)", "above_valence_band_eV": {"HSE06": 0.6, "PBE0": 0.98, "r2SCAN": 0.0, "r2SCAN_in_the_large_cell": 0.03}, "below_conduction_band_in_HSE06_eV": 7.51}, {"transition": "(+1/0)", "above_valence_band_eV": {"HSE06": 4.75, "PBE0": 5.13, "r2SCAN": 3.79, "r2SCAN_in_the_large_cell": 3.77}, "below_conduction_band_in_HSE06_eV": 3.36}, {"transition": "(0/-1)", "above_valence_band_eV": {"HSE06": 5.03, "PBE0": 5.42, "r2SCAN": 4.3, "r2SCAN_in_the_large_cell": 4.29}, "below_conduction_band_in_HSE06_eV": 3.08}, {"transition": "(-1/-3)", "above_valence_band_eV": {"HSE06": 6.09, "PBE0": 6.47, "r2SCAN": 5.21, "r2SCAN_in_the_large_cell": 5.21}, "below_conduction_band_in_HSE06_eV": 2.02}], "levels_of_metastable_charges_between": [{"transition": "(-1/-2)", "above_valence_band_eV": {"HSE06": 6.22, "PBE0": 6.6, "r2SCAN": 5.25, "r2SCAN_in_the_large_cell": 5.25}, "below_conduction_band_in_HSE06_eV": 1.89}, {"transition": "(-2/-3)", "above_valence_band_eV": {"HSE06": 5.96, "PBE0": 6.34, "r2SCAN": 5.16, "r2SCAN_in_the_large_cell": 5.16}, "below_conduction_band_in_HSE06_eV": 2.15}]}, "Y_Al": {"stable_charges_in_HSE06": [1, 0], "charge_transition_levels": [{"transition": "(+1/0)", "above_valence_band_eV": {"HSE06": 0.41, "PBE0": 0.79, "r2SCAN": -0.07, "r2SCAN_in_the_large_cell": -0.07}, "below_conduction_band_in_HSE06_eV": 7.7}], "levels_at_or_just_beyond_an_edge_in_HSE06": [{"transition": "(0/-1)", "above_valence_band_eV": {"HSE06": 8.36, "PBE0": 8.76, "r2SCAN": 7.53, "r2SCAN_in_the_large_cell": 7.52}, "below_conduction_band_in_HSE06_eV": -0.26, "below_conduction_band_in_PBE0_eV": 0.1}]}}, "states": [{"method": "HSE06", "charge": 5, "stable_for_fermi_levels_eV": null, "net_spin_μB": 4, "structure": "One C lies 0.71 Å from a 6-fold site of Al, with 3 O at 1.26 to 1.30 Å. One Y lies 0.34 Å from a 6-fold site of Al, with 8 O at 2.10 to 2.87 Å. Those two atoms are 3.09 Å apart. Of the host's other atoms, these have drawn apart: O–Al from 1.97 to 2.77 Å. Its largest moments, in μB, are 0.80 on O, 0.70 on O, 0.67 on O, 0.66 on O, 0.29 on O and 0.25 on O.", "energy_eV": {"HSE06": -3020.892}, "of_which_Kumagai_Oba_correction_eV": 4.305}, {"method": "HSE06", "charge": 4, "stable_for_fermi_levels_eV": null, "net_spin_μB": 3, "structure": "One C lies 0.71 Å from a 6-fold site of Al, with 3 O at 1.26 to 1.30 Å. One Y lies 0.32 Å from a 6-fold site of Al, with 8 O at 2.04 to 2.95 Å. Those two atoms are 3.05 Å apart. Of the host's other atoms, these have drawn apart: O–Al from 1.97 to 2.81 Å. Its largest moments, in μB, are 0.80 on O, 0.71 on O, 0.66 on O, 0.29 on O and 0.23 on O.", "energy_eV": {"HSE06": -3021.506}, "of_which_Kumagai_Oba_correction_eV": 2.884}, {"method": "HSE06", "charge": 3, "stable_for_fermi_levels_eV": [0.0, 0.18], "net_spin_μB": 2, "structure": "One C lies 0.84 Å from a 6-fold site of Al, with 3 O at 1.28 to 1.29 Å. One Y lies 0.32 Å from a 6-fold site of Al, with 7 O at 2.03 to 3.03 Å. Those two atoms are 3.13 Å apart. Its largest moments, in μB, are 0.78 on O, 0.66 on O and 0.24 on O.", "energy_eV": {"HSE06": -3021.782}, "of_which_Kumagai_Oba_correction_eV": 1.667, "nearest_atoms": ["C -1.15 0.70 0.80", "Y 1.15 -0.70 -0.80", "O 0.14 0.71 0.83", "O -1.78 -0.42 0.85", "O -1.79 1.81 0.74", "O -0.75 -0.51 -1.53", "O 2.15 -2.41 -1.39", "O 2.31 0.93 -1.38", "O 0.58 -2.01 0.92", "O 2.72 -0.61 0.89", "O -0.34 2.12 -1.57", "O -2.82 0.63 -1.66", "O -4.21 0.79 -3.51"], "next_state_found": {"method": "HSE06", "higher_by_eV": {"HSE06": 0.07}, "net_spin_μB": 2, "structure": "One C lies 0.72 Å from a 6-fold site of Al, with 3 O at 1.26 to 1.30 Å. One Y lies 0.32 Å from a 6-fold site of Al, with 8 O at 2.04 to 2.95 Å. Those two atoms are 3.03 Å apart. Of the host's other atoms, these have drawn apart: O–Al from 1.97 to 2.85 Å. Its largest moments, in μB, are 0.78 on O, 0.69 on O and 0.24 on O."}}, {"method": "HSE06", "charge": 2, "stable_for_fermi_levels_eV": [0.18, 0.79], "net_spin_μB": 1, "structure": "One C lies 0.89 Å from a 6-fold site of Al, with 3 O at 1.28 to 1.29 Å. One Y lies 0.33 Å from a 6-fold site of Al, with 6 O at 2.02 to 2.38 Å. Those two atoms are 3.10 Å apart. Its largest moments, in μB, are 0.67 on O and 0.22 on O.", "energy_eV": {"HSE06": -3021.599}, "of_which_Kumagai_Oba_correction_eV": 0.791, "nearest_atoms": ["C -0.01 -1.31 0.83", "Y 0.01 1.31 -0.83", "O -0.65 -0.21 0.88", "O -0.66 -2.42 0.78", "O 1.28 -1.31 0.85", "O 0.90 -0.36 -1.51", "O -1.97 1.57 -1.41", "O 1.01 3.06 -1.42", "O 1.46 1.52 0.89", "O -0.82 2.68 0.87", "O 0.87 -2.74 -1.65", "O 1.43 -4.02 -3.52"], "next_state_found": {"method": "HSE06", "higher_by_eV": {"HSE06": 0.21}, "net_spin_μB": 1, "structure": "One C lies 0.79 Å from a 6-fold site of Al, with 3 O at 1.26 to 1.31 Å. One Y lies 0.35 Å from a 6-fold site of Al, with 8 O at 2.04 to 2.94 Å. Those two atoms are 3.01 Å apart. Of the host's other atoms, these have drawn apart: O–Al from 1.97 to 2.61 Å. Its largest moments, in μB, are 0.71 on O and 0.22 on O."}}, {"method": "HSE06", "charge": 1, "stable_for_fermi_levels_eV": [0.79, 4.68], "net_spin_μB": 0, "structure": "One C lies 0.91 Å from a 6-fold site of Al, with 3 O at 1.29 Å. One Y lies 0.31 Å from a 6-fold site of Al, with 6 O at 1.98 to 2.38 Å and 1 C at 3.12 Å. Those two atoms are 3.12 Å apart.", "energy_eV": {"HSE06": -3020.808}, "of_which_Kumagai_Oba_correction_eV": 0.247, "nearest_atoms": ["C -0.01 -1.32 0.83", "Y 0.01 1.32 -0.83", "O -0.65 -0.21 0.87", "O -0.66 -2.43 0.82", "O 1.28 -1.32 0.86", "O 0.95 -0.28 -1.53", "O -1.96 1.57 -1.43", "O 1.03 3.05 -1.44", "O 1.48 1.51 0.88", "O -0.81 2.68 0.87"], "next_state_found": {"method": "HSE06", "higher_by_eV": {"HSE06": 0.1}, "net_spin_μB": 0, "structure": "One Y lies 0.34 Å from a 6-fold site of Al, with 8 O at 2.04 to 2.95 Å. One C lies 0.84 Å from a 6-fold site of Al, with 3 O at 1.25 to 1.31 Å. Those two atoms are 3.01 Å apart."}}, {"method": "HSE06", "charge": 0, "stable_for_fermi_levels_eV": [4.68, 4.89], "net_spin_μB": 1, "structure": "One C lies between the sites, with 3 O at 1.37 to 1.39 Å. One Y lies 0.32 Å from a 6-fold site of Al, with 7 O at 1.97 to 2.98 Å. A 6-fold site of Al is empty, 1.20 Å from the C and 2.61 Å from the Y. Those two atoms are 3.19 Å apart. Its largest moments, in μB, are 0.65 on C.", "energy_eV": {"HSE06": -3016.125}, "of_which_Kumagai_Oba_correction_eV": 0, "nearest_atoms": ["C 0.00 -0.87 1.03", "Y 0.00 1.69 -0.87", "O -0.65 0.33 0.85", "O -0.73 -2.01 0.76", "O 1.36 -0.89 0.78", "O 0.99 0.18 -1.65", "O -1.94 2.05 -1.54", "O -1.52 -0.76 -1.60", "O 1.03 3.45 -1.53", "O 0.76 -2.25 -1.63", "O 1.50 1.96 0.80", "O -0.80 3.15 0.78", "O 0.77 -2.34 2.91", "Al 0.04 -0.92 -2.70", "O -1.70 -0.74 2.92", "O 0.93 0.60 2.92"], "next_state_found": {"method": "HSE06", "higher_by_eV": {"HSE06": 0.03}, "net_spin_μB": 1, "structure": "One C lies 0.73 Å from a 6-fold site of Al, with 3 O at 1.38 to 1.39 Å and 1 Y at 2.91 Å. One Y lies 0.31 Å from a 6-fold site of Al, with 7 O at 1.98 to 2.99 Å and 1 C at 2.91 Å. Those two atoms are 2.91 Å apart. Its largest moments, in μB, are 0.68 on C."}}, {"method": "HSE06", "charge": -1, "stable_for_fermi_levels_eV": [4.89, 6.1], "net_spin_μB": 0, "structure": "One C lies between the sites, with 3 O at 1.45 to 1.49 Å and 1 Al at 2.07 Å. One Y lies 0.35 Å from a 6-fold site of Al, with 7 O at 1.97 to 2.88 Å. A 6-fold site of Al is empty, 1.51 Å from the C and 2.52 Å from the Y. Those two atoms are 3.28 Å apart.", "energy_eV": {"HSE06": -3011.236}, "of_which_Kumagai_Oba_correction_eV": 0.067, "nearest_atoms": ["C 0.00 -0.84 1.22", "Y -0.01 1.64 -0.93", "O -0.65 0.38 0.80", "O -0.75 -1.99 0.71", "O 1.40 -0.88 0.71", "O 1.02 0.20 -1.80", "Al 0.02 -0.82 3.29", "O -1.49 -0.71 -1.71", "O -1.91 2.08 -1.67", "O 0.76 -2.22 -1.76", "O 1.02 3.43 -1.65", "O 1.52 1.99 0.67", "O -0.79 3.19 0.66", "O 0.85 -2.44 2.83", "O -1.81 -0.71 2.84", "O 0.99 0.72 2.84", "Al 0.05 -0.89 -2.84"], "next_state_found": {"method": "HSE06", "higher_by_eV": {"HSE06": 0.04}, "net_spin_μB": 0, "structure": "One C lies between the sites, with 3 O at 1.48 Å and 1 Y at 2.31 Å. One Y lies on a 6-fold site of Al, with 6 O at 2.10 to 2.25 Å and 1 C at 2.31 Å. A 6-fold site of Al is empty, 1.34 Å from the C and 3.65 Å from the Y. Those two atoms are 2.31 Å apart."}}, {"method": "HSE06", "charge": -2, "stable_for_fermi_levels_eV": null, "net_spin_μB": 1, "structure": "One C lies between the sites, with 2 O at 1.43 Å, 1 Al at 2.10 Å and 1 Y at 2.76 Å. One Y lies 0.45 Å from a 6-fold site of Al, with 8 O at 2.05 to 2.96 Å and 1 C at 2.76 Å. A 6-fold site of Al is empty, 1.37 Å from the C and 2.89 Å from the Y. Those two atoms are 2.76 Å apart. Its largest moments, in μB, are 0.72 on C.", "energy_eV": {"HSE06": -3005.06}, "of_which_Kumagai_Oba_correction_eV": 0.44}, {"method": "HSE06", "charge": -3, "stable_for_fermi_levels_eV": [6.1, 6.22], "net_spin_μB": 0, "structure": "One C lies 0.51 Å from a 4-fold site of O, with 1 O at 1.24 Å, 2 Al at 1.91 to 1.96 Å and 1 Y at 2.49 Å. One Y lies 0.55 Å from a 6-fold site of Al, with 8 O at 2.07 to 2.95 Å and 1 C at 2.49 Å. A 6-fold site of Al is empty, 2.07 Å from the C and 3.31 Å from the Y. Those two atoms are 2.49 Å apart. Of the host's other atoms, these have drawn apart: Al–O from 1.97 to 2.70 Å and Al–O from 1.86 to 2.51 Å.", "energy_eV": {"HSE06": -2999.039}, "of_which_Kumagai_Oba_correction_eV": 1.194, "nearest_atoms": ["C 1.03 -0.02 0.22", "Y -0.47 -0.01 -1.77", "O 1.14 0.00 1.45", "Al 1.84 -1.67 -0.29", "Al 1.88 1.52 -0.65", "O -1.53 1.48 0.54", "O -1.28 -1.58 0.53", "O -2.52 -0.09 -1.45", "O 0.31 1.90 -1.52", "O 0.51 -1.84 -1.63", "O -2.07 0.02 3.00", "O 0.17 -1.38 3.12", "O 0.21 1.43 3.12", "O 2.57 -0.12 -1.57", "O 0.96 0.00 -3.66", "O -1.34 -1.27 -3.65", "O -1.30 1.35 -3.64", "Al -0.56 0.04 4.04", "Al -2.74 1.29 1.99", "Al -0.54 -2.52 2.00"], "next_state_found": {"method": "HSE06", "higher_by_eV": {"HSE06": 0.09}, "net_spin_μB": 0, "structure": "One O lies between the sites, with 1 C at 1.26 Å, 5 Al at 2.04 to 2.64 Å and 5 O at 2.19 to 2.58 Å. One Y lies 0.35 Å from a 6-fold site of Al, with 7 O at 2.00 to 2.90 Å and 1 C at 3.15 Å. One C lies 0.32 Å from a 4-fold site of O, with 1 O at 1.26 Å and 2 Al at 1.95 to 1.96 Å. A 6-fold site of Al is empty, 1.64 Å from the O, 2.48 Å from the Y and 1.85 Å from the C."}}, {"method": "HSE06", "charge": -4, "stable_for_fermi_levels_eV": [6.22, 6.76], "net_spin_μB": 1, "structure": "One O lies between the sites, with 1 C at 1.42 Å, 2 Al at 1.84 to 2.00 Å, 2 O at 2.23 to 2.36 Å and 1 Y at 2.26 Å. One C lies 0.41 Å from a 4-fold site of O, with 1 O at 1.42 Å and 4 Al at 1.93 to 2.28 Å. One Y lies 0.45 Å from a 6-fold site of Al, with 8 O at 2.02 to 2.75 Å. A 6-fold site of Al is empty, 3.59 Å from the O, 3.92 Å from the C and 2.41 Å from the Y. Its largest moments, in μB, are 0.61 on C and 0.15 on O.", "energy_eV": {"HSE06": -2992.816}, "of_which_Kumagai_Oba_correction_eV": 2.238, "nearest_atoms": ["O -0.50 0.65 1.01", "C 0.49 0.18 1.91", "Y -0.99 0.19 -1.14", "Al -1.47 0.38 2.55", "Al 1.12 -1.21 0.74", "Al 0.99 1.68 3.10", "Al 1.02 1.81 0.41", "O -0.31 -1.54 -0.34", "O 2.80 -0.87 -2.68", "O 0.20 -2.66 -2.69", "O 1.66 0.33 -0.39", "O 0.09 0.44 -2.90", "O -0.53 2.22 -0.57", "O 1.94 -2.42 -0.32", "O -3.14 0.22 -0.41", "O -2.17 -0.96 -2.72", "O -2.42 1.82 1.74", "O -2.15 1.70 -2.73", "O 1.99 0.34 3.95", "Al 0.96 -3.51 -1.28", "Al 3.17 0.25 -1.32", "O 0.27 3.01 1.73", "O 2.51 1.78 1.75", "O -2.16 -1.19 1.78"], "next_state_found": {"method": "HSE06", "higher_by_eV": {"HSE06": 0.04}, "net_spin_μB": 1, "structure": "One O lies between the sites, with 1 C at 1.39 Å, 1 Al at 1.77 Å, 1 O at 2.27 Å and 1 Y at 2.27 Å. One C lies on a 4-fold site of O, with 1 O at 1.39 Å and 4 Al at 1.90 to 2.22 Å. One Y lies 0.41 Å from a 6-fold site of Al, with 8 O at 2.09 to 2.85 Å. A 6-fold site of Al is empty, 3.83 Å from the O, 4.82 Å from the C and 2.48 Å from the Y. Of the host's other atoms, these have drawn together: O–Al from 3.22 to 1.89 Å and Al–Al from 3.50 to 2.85 Å. Of the host's other atoms, these have drawn apart: Al–O from 1.97 to 2.60 Å and Al–O from 1.86 to 2.56 Å. Its largest moments, in μB, are 0.56 on C and 0.20 on O."}}, {"method": "HSE06", "charge": -5, "stable_for_fermi_levels_eV": [6.76, 8.11], "net_spin_μB": 0, "structure": "One O lies between the sites, with 1 C at 1.52 Å, 2 Al at 1.84 to 1.89 Å, 1 Y at 2.15 Å and 2 O at 2.18 to 2.32 Å. One C lies 0.36 Å from a 4-fold site of O, with 1 O at 1.52 Å and 4 Al at 1.92 to 2.12 Å. One Y lies 0.45 Å from a 6-fold site of Al, with 8 O at 2.04 to 2.76 Å. A 6-fold site of Al is empty, 3.56 Å from the O, 3.96 Å from the C and 2.42 Å from the Y.", "energy_eV": {"HSE06": -2986.055}, "of_which_Kumagai_Oba_correction_eV": 3.649, "nearest_atoms": ["O -0.54 0.69 0.92", "C 0.47 0.20 1.96", "Y -0.95 0.18 -1.13", "Al -1.36 0.30 2.52", "Al 1.04 1.67 0.54", "Al 1.11 -1.19 0.80", "Al 0.98 1.64 3.12", "O -0.29 -1.57 -0.32", "O 2.83 -0.91 -2.66", "O 0.22 -2.70 -2.66", "O 1.70 0.28 -0.38", "O 0.12 0.40 -2.90", "O -0.47 2.24 -0.60", "O 1.95 -2.43 -0.26", "O -3.12 0.18 -0.38", "O -2.15 -1.00 -2.70", "O -2.39 1.79 1.79", "O -2.12 1.67 -2.71", "Al 0.97 -3.51 -1.23", "Al -1.33 3.08 0.84", "O 2.00 0.30 3.97", "Al 3.21 0.22 -1.29", "O 0.29 3.00 1.76"], "next_state_found": {"method": "HSE06", "higher_by_eV": {"HSE06": 0.03}, "net_spin_μB": 0, "structure": "One O lies between the sites, with 1 C at 1.46 Å and 1 Al at 1.70 Å. One C lies on a 4-fold site of O, with 1 O at 1.46 Å, 3 Al at 1.85 to 1.98 Å and 1 Y at 2.82 Å. One Y lies 0.50 Å from a 6-fold site of Al, with 7 O at 2.02 to 2.86 Å and 1 C at 2.82 Å. A 6-fold site of Al is empty, 3.88 Å from the O, 3.85 Å from the C and 2.49 Å from the Y."}}], "search": {"charges_tried": [-7, -6, -5, -4, -3, -2, -1, 0, 1, 2, 3, 4, 5], "r2SCAN_relaxations_in_the_small_cell": 872, "r2SCAN_relaxations_in_the_main_cell": 102, "HSE06_relaxations": 54}, "host_crystal": {"lattice": "relaxed in r²SCAN", "primitive_cell_Å": ["-4.7587 0.0000 0.0000", "2.3794 -4.1212 0.0000", "-2.3794 1.3737 4.3315"], "atoms_Å": ["Al -4.7587 0.0000 1.9243", "Al 0.0000 -2.7474 2.4072", "Al -2.3794 -1.3737 0.2415", "Al -2.3794 -1.3737 4.0901", "O -3.3008 0.0000 3.2487", "O -1.4579 -2.7474 1.0829", "O -3.1083 -2.8586 3.2487", "O -1.6504 0.1112 1.0829", "O -0.7289 -1.2626 3.2487", "O -4.0298 -1.4849 1.0829"], "static_permittivity_in_r2SCAN_xx_yy_zz": [9.3, 9.3, 11.3], "supercells": {"small": {"atoms": 80, "nearest_image_Å": 9.5}, "main": {"atoms": 190, "nearest_image_Å": 12.7, "matrix": [[-2, -3, -1], [0, 2, -1], [3, 0, -1]], "k_point": [0.23, -0.23, -0.25]}, "large": {"atoms": 380, "nearest_image_Å": 16.1}}}, "notes_on_the_results": {"notes_with_values_in_HSE06_unless_they_name_another_method": ["C_Al–Y_Al(-3) is metastable: in r²SCAN the same atoms are 0.24 eV lower as another defect, which isn't counted and wasn't itself searched. There: One O lies 0.72 Å from a 6-fold site of Al, with 1 C at 1.24 Å, 1 Y at 2.28 Å, 6 O at 2.28 to 2.91 Å and 3 Al at 2.42 to 2.89 Å. One Y lies 0.44 Å from a 6-fold site of Al, with 8 O at 1.99 to 2.83 Å and 1 C at 3.13 Å. One C lies on a 4-fold site of O, with 1 O at 1.24 Å and 3 Al at 1.91 to 2.10 Å.", "C_Al–Y_Al(-3) was, in r²SCAN, 0.36 eV lower with its parts further apart, which isn't counted.", "C_Al–Y_Al(-3) has rearranged so that its parts' sites are 3.85 Å apart, against 2.65 Å for the nearest such sites, so its binding and levels aren't those of a plain pair on nearest sites. One on neighbouring sites was 0.09 eV higher.", "C_Al–Y_Al(-4) has rearranged so that the C lies 0.41 Å from a site of O, so its binding and levels aren't those of a plain pair on nearest sites.", "C_Al–Y_Al(-4) has more of the host's atoms off their sites than at +1, so its further carriers may be held by the rearranged host as much as by the defect.", "C_Al–Y_Al(-5) is metastable: in r²SCAN the same atoms are 0.14 eV lower as another defect, which isn't counted and wasn't itself searched. There: One O lies between the sites, with 1 C at 1.46 Å, 1 Al at 1.74 Å, 1 Y at 2.07 Å and 1 O at 2.27 Å. One Al lies between the sites, with 1 C at 1.90 Å and 5 O at 1.92 to 2.00 Å. One Y lies on a 6-fold site of Al, with 8 O at 2.05 to 3.07 Å. One C lies on a 4-fold site of O, with 1 O at 1.46 Å and 4 Al at 1.90 to 2.06 Å. A 6-fold site of Al is empty, 4.32 Å from the O, 1.94 Å from the Al and 6.34 Å from the Y. A 6-fold site of Al is empty, 2.12 Å from the O, 1.91 Å from the Al and 3.26 Å from the Y. The two empty sites are 3.85 Å apart.", "C_Al–Y_Al(-5) has rearranged so that the C lies 0.36 Å from a site of O, so its binding and levels aren't those of a plain pair on nearest sites.", "C_Al–Y_Al(-5) has more of the host's atoms off their sites than at +1, so its further carriers may be held by the rearranged host as much as by the defect.", "C_Al–Y_Al(-5) moves, in r²SCAN, by -0.27 eV in the large cell, so its energy isn't converged with the size.", "C_Al–Y_Al(-5) has a charge correction of 3.6 eV, so its energy is less sure.", "C_Al–Y_Al(-5) fits a point charge poorly, so its correction may be off by 0.2 eV, by a rough estimate.", "C_Al–Y_Al(-4) has a state in which atoms of the host have left their sites, which isn't counted, whether the host or a guest holds the further electrons. It would lie under the more positive charges for a Fermi level above 6.07 eV. The state that is given lies 0.20 eV above it.", "C_Al–Y_Al(+3) has a state in which atoms of the host have joined or left their sites, which isn't counted, whether the host or a guest holds the further holes. It would lie under the less positive charges for a Fermi level below 0.63 eV. The state that is given lies 0.45 eV above it.", "C_Al–Y_Al(+5) has a state in which atoms of the host have joined or left their sites, which isn't counted, whether the host or a guest holds the further holes. It would lie under the less positive charges for a Fermi level below 0.31 eV.", "C_Al(-3) has another spin within 0.1 eV, so its spin is undecided.", "C_Al(-3) has more of the host's atoms off their sites than at +1, so its further carriers may be held by the rearranged host as much as by the defect.", "C_Al(-5) has a state in which atoms of the host have left their sites, which isn't counted, whether the host or a guest holds the further electrons. It would lie under the more positive charges for a Fermi level above 6.60 eV.", "C_Al(-4) has a state in which atoms of the host have left their sites, which isn't counted, whether the host or a guest holds the further electrons. It would lie under the more positive charges for a Fermi level above 6.11 eV."]}, "run_times": ["search of many r²SCAN relaxations, four at a time, in the small cell, 16 runs (80 atoms): 638 to 1,831 s each on 16 vCPUs (AMD EPYC, Intel Xeon).", "r²SCAN relaxation, in the main cell, 104 runs: 32 to 272 s each on 8 vCPUs (AMD EPYC, Intel Xeon).", "HSE06 band edges, in the primitive cell (10 atoms): 9 s on 32 vCPUs (AMD EPYC).", "r²SCAN band edges, in the primitive cell, 2 runs (10 atoms): 8 to 29 s each on 32 vCPUs (AMD EPYC).", "HSE06 relaxation, in the main cell, 55 runs: 5 to 22 s each on one H100.", "r²SCAN relaxation, in the large cell: 32 s on 32 vCPUs (AMD EPYC).", "r²SCAN relaxation, in the large cell, 8 runs: 6 to 10 s each on one H100.", "PBE0 relaxation, in the main cell, 9 runs: 5 to 11 s each on one H100.", "PBE0 band edges, in the primitive cell (10 atoms): 10 s on 32 vCPUs (AMD EPYC)."]}